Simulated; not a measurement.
{"formula": "NaAg3O2", "space_group": "Ibam", "property": "surface energy and band edges", "of": {"face": "(1 1 0)", "terminations": ["O, with Na2Ag2 at 0.53 Å beneath it as cut", "O, with 4 Ag at 0.94 Å beneath it as cut"]}, "method": {"name": "r²SCAN on a slab, with HSE06 for the band edges that are marked so", "program": "dft", "known_error": "We haven't tested such a face's values against measurement."}, "notes": ["The slab's two sides differ, so its energy and stress are their means, and any pair of numbers is in the order of the terminations.", "The slab is bare and stoichiometric. A learned potential (PET-OMat) chose its cut and starting positions, from which r²SCAN relaxed it, with its middle held. A reconstruction may have been missed.", "The remaining notes are on the crystal's structure and ground state.", "r²SCAN puts Cu's and Ag's filled d levels too high, so such a compound's gap is typically 0.8 to 1.5 eV too narrow, and can close."], "values": {"mean_surface_energy_J_per_m2": 0.61, "ionisation_energy_eV": null, "electron_affinity_eV": null, "mean_tensile_surface_stress_averaged_over_directions_N_per_m": 0.2, "outer_atoms_move_out_from_slab_middle_A": [{"O": -0.24}, {"O": -0.02}]}, "structure": {"cell": {"a": 6.115, "b": 10.451, "c": 5.953}, "sites": [["Na", "4a", 0, 0, 0.25], ["Ag", "4d", 0.5, 0, 0], ["Ag", "8e", 0.25, 0.25, 0.25], ["O", "8j", 0.2107, 0.1103, 0]], "relaxed_in": "r²SCAN", "starting_structure": "a measured one from the Crystallography Open Database", "slab": {"atoms": 36, "thickness_A": 15.8, "surface_cell": {"a": 5.95, "b": 6.75, "gamma": 63.8}}}, "ground_state": {"method": "r²SCAN", "program": "dft", "energy_above_hull_meV_per_atom": 0, "magnetic_order": "none"}, "notes_on_the_results": {"notes": ["Once relaxed, the slab seems to have an electric field inside, which tilts its levels from one face to the other. So its levels are unreliable, and aren't given as values.", "The cut breaks 5.5 Na–O (2.28 Å) and 2.8 Ag–O (2.11 Å) bonds per nm², besides 5.5 Ag–Ag (3.06 Å) contacts, for the two new faces together."]}, "run_times": {"this_property": ["The learned potential PET-OMat, first guess at the structure, which DFT may not use (12 atoms): 9 s on 4 vCPUs (Intel Xeon).", "The learned potential PET-OMat, screening and relaxations of candidate slabs, 3 runs (at most 128 atoms): from 82 s (1 face) to 5.2 min (12 faces) on 16 vCPUs, summing to 8.7 min.", "r²SCAN single point, 15 runs: from 9 s (24 atoms, 105 k-points) to 3.5 min (72 atoms, 15 k-points, cell with vacuum) on 16 vCPUs, summing to 19 min.", "r²SCAN single point, 7 runs: from 22 s (12 atoms, 175 k-points) to 57 s (24 atoms, 25 k-points, cell with vacuum) on 4 vCPUs (Intel Xeon), summing to 4.3 min.", "r²SCAN relaxation in a fixed cell (24 atoms, 16 k-points, cell with vacuum, 5 steps): 37 s on 4 vCPUs (AMD EPYC 9R45).", "r²SCAN relaxation in a fixed cell, 7 runs (cell with vacuum): from 10 s (24 atoms, 16 k-points, 4 steps) to 5.4 min (72 atoms, 12 k-points, 9 steps) on 16 vCPUs, summing to 16 min.", "r²SCAN single point with band energies, 4 runs (cell with vacuum): from 42 s (36 atoms, 25 k-points, bands at 26 k-points) to 8.2 min (96 atoms, 15 k-points, bands at 17 k-points) on 16 vCPUs, summing to 16 min.", "r²SCAN single point with band energies, 2 runs (12 atoms, bands at 1 k-point): 5 s (5×5×5 k-mesh) and 11 s (75 k-points) on 4 vCPUs.", "HSE06 single point with band energies (12 atoms, 75 k-points, bands at 1 k-point): 40 s on 16 vCPUs (Intel Xeon).", "HSE06 single point, 4 runs (cell with vacuum): from 63 s (24 atoms, 9 k-points) to 12 min (72 atoms, 6 k-points) on 16 vCPUs (Intel Xeon), summing to 25 min.", "Together these used 23 vCPU-hours.", "These runs were for 5 cuts of its faces together."]}}